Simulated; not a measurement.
{"formula": "CaInF6", "space_group": "Fm-3m", "property": "magnetic ground state among collinear orders", "method": {"name": "r²SCAN", "program": "dft", "known_error": "On oxides and halides that come out as metals without a U in our tests, it told rightly whether a magnet has a net moment or is an antiferromagnet in 25 of 44, and gave moments to 32 of 38 that have no magnetic order. Its competing phases and elements may have used any of our builds. Put on one zero, their energies agreed within 0.13 meV per atom in nine of ten, but about one magnetic run in fifty ended in another state."}, "notes": ["The moments are spins alone, and a site's is that within a sphere whose radius is about 0.4 of its atom's shortest bond.", "r²SCAN can give a metal moments that are too large, or that the real one lacks, and can choose the wrong order."], "caution": "Some of these results are doubtful; see the notes after them.", "structure": {"cell": {"a": 8.626}, "sites": [["Ca", "4a", 0, 0, 0], ["In", "4b", 0.5, 0.5, 0.5], ["F", "24e", 0.26, 0, 0]], "relaxed_in": "r²SCAN", "starting_structure": "a calculated one from the Alexandria database"}, "values": {"magnetic_order": "ferromagnetic", "kind_of_order_is_decided_in_this_method": false, "net_moment_μB_per_formula_unit": 1.0, "magnetisation_T": 0.073, "site_moments_μB": {"F": 0.17}, "spin_polarisation_at_fermi_level_percent": -100, "whole_band_gap_of_the_insulating_spin_eV": 7.33, "list_of_orders": [{"order": "parallel spins", "energy_meV_per_magnetic_atom": 0}, {"order": "spins opposed in half of the F–F pairs at 3.17 Å", "energy_meV_per_magnetic_atom": 4.5}, {"order": "spins opposed in 2/3 of the F–F pairs at 3.17 Å (0.2 μB on only 2/3 of the F)", "energy_meV_per_magnetic_atom": 8.4}, {"order": "no moments", "energy_meV_per_magnetic_atom": 15.9}]}, "ground_state": {"method": "r²SCAN", "program": "dft", "energy_above_hull_meV_per_atom": 191}, "notes_on_the_results": {"notes": ["By their coarse meshes of k-points, the list's energies can be several meV off.", "The polarisation is averaged over about 0.1 eV, and is negative since it favours the minority spin.", "The magnetic order is undecided, since the lowest states are too close to rank with confidence. One of them has opposed spins and no net moment, and the values are for another.", "This is the lowest state found from 13 collinear starts. The list's distances and energies, per F, are from rougher runs with fewer k-points, on the structure relaxed from parallel spins. With the two compared states relaxed and with the full k-points, the best other state lies 2.1 meV per F higher.", "It is a half-metal, with its gap in the majority spin. The crystal's carriers and moments are those of holes in its anions' p bands. A functional without exact exchange spreads such holes too far, and so can a hybrid on the same symmetric structure. A real crystal would probably trap them, on single anions or in bonds between two, and not be a magnetic metal."]}}